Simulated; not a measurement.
{"formula": "W3MoSe2S6", "space_group": "P3m1", "property": "Pockels effect", "method": {"name": "r²SCAN perturbation theory for χ⁽²⁾, the Raman tensors and the Born charges, and r²SCAN+rVV10 finite displacements for the vibrations at Γ, in a clamped cell at 0 K and at low optical frequency", "program": "The DFT code, with our own scripts for combining those by Veithen, Gonze and Ghosez's formula", "known_error": "In our tests on three crystals whose gaps in r²SCAN are under 1.5 eV, CdSe's r was 0.9 times the measured one, GaAs's 1.4 times, and CuCl's had the wrong sign."}, "notes": ["r is in Voigt's notation, with x along a and z along c. Symmetry gives the entries that aren't listed, and all change sign in the inverted crystal.", "Each largest value is over all polarisations of the light and directions of the field. The field's sense, which isn't given, is the one that makes r positive, and its parts' signs follow that.", "A field E changes the refractive index n by −n³rE/2.", "The values leave out spin–orbit coupling.", "The remaining notes are on the crystal's structure and ground state.", "With spin–orbit coupling a gap in r²SCAN+rVV10 is usually too narrow, so it needn't be nearer the real one than the gap without."], "caution": "The crystal's structure or ground state is in some doubt; see the notes after the results.", "values": {"largest_r_pm_per_V": 0.25, "largest_n3r_pm_per_V": 4.38, "largest_n3r_over_the_permittivity_along_the_field_pm_per_V": 0.63, "of_the_largest_r": {"light_polarised": "along c", "field": "along c", "electrons_part_pm_per_V": 0.25, "ions_part_pm_per_V": 0.01, "clamped_permittivity_along_the_field": 5.82, "vibrations_that_give_most": [{"frequency_cm-1": 423, "part_pm_per_V": -0.01, "kinetic_energy": "100% on S"}, {"frequency_cm-1": 411, "part_pm_per_V": 0.01, "kinetic_energy": "100% on S"}]}, "of_the_largest_n3r": {"light_polarised": "at θ = 58° from z and φ = −30° from x", "field": "at θ = 43° from z and φ = −30° from x", "refractive_index": 3.174, "r_pm_per_V": 0.14, "electrons_part_pm_per_V": 0.14, "ions_part_pm_per_V": 0.0, "vibrations_that_give_most": [{"frequency_cm-1": 379, "part_pm_per_V": -0.02, "kinetic_energy": "60% on S and 40% on Mo"}, {"frequency_cm-1": 253, "part_pm_per_V": 0.01, "kinetic_energy": "54% on Se and 46% on W"}]}, "of_the_largest_n3r_over_the_permittivity": {"light_polarised": "at θ = 43° from z and φ = −30° from x", "field": "at θ = 9° from z and φ = −30° from x", "refractive_index": 2.828, "r_pm_per_V": 0.17, "electrons_part_pm_per_V": 0.16, "ions_part_pm_per_V": 0.0, "clamped_permittivity_along_the_field": 6.04}, "r_pm_per_V": {"r33": 0.25, "r51": 0.1, "r13": 0.04, "r22": 0.01}, "electrons_parts_pm_per_V": {"r33": 0.25, "r51": 0.1, "r13": 0.04, "r22": 0.02}, "ions_parts_pm_per_V": {"r33": 0.01, "r51": 0.0, "r13": 0.0, "r22": -0.01}, "refractive_indices_for_light_polarised": {"across c": 3.75, "along c": 2.408}}, "structure": {"cell": {"a": 3.202, "c": 25.288}, "sites": [["W", "1a", 0, 0, 0], ["W", "1a", 0, 0, 0.4993], ["W", "1b", "1/3", "2/3", 0.7454], ["Mo", "1b", "1/3", "2/3", 0.2539], ["Se", "1b", "1/3", "2/3", 0.0673], ["Se", "1b", "1/3", "2/3", 0.9327], ["S", "1a", 0, 0, 0.1927], ["S", "1a", 0, 0, 0.315], ["S", "1a", 0, 0, 0.684], ["S", "1a", 0, 0, 0.8068], ["S", "1b", "1/3", "2/3", 0.438], ["S", "1b", "1/3", "2/3", 0.5607]], "relaxed_in": "r²SCAN+rVV10", "starting_structure": "a calculated one from the Alexandria database"}, "ground_state": {"method": "r²SCAN+rVV10", "program": "dft", "energy_above_hull_meV_per_atom": 26, "magnetic_order": "none"}, "notes_on_the_results": {"notes": ["The electrons' response keeps r²SCAN's own gap, which is about 1.0 eV on its k-mesh, though a mesh can miss the band edges. The cell is clamped, as above its acoustic resonances, so the part that a piezoelectric strain adds is left out.", "The remaining notes are on the crystal's structure and ground state.", "At its size, the gap in r²SCAN+rVV10 is typically 20 to 40% too narrow, by our tests, and can be under half the real one."]}, "run_times": {"this_property": ["r²SCAN DFPT Raman tensors and χ⁽²⁾ with their ground state (12 atoms, 49 k-points, 450-point k-mesh for the density and further k-points of its own for the field's response): 7.5 min on 16 vCPUs (Intel Xeon).", "r²SCAN+rVV10 finite-difference Γ-point phonons with their ground state (12 atoms, 144 k-points): 2.2 min on 16 vCPUs (Intel Xeon).", "r²SCAN DFPT permittivity and Born charges with their ground state (12 atoms, 144 k-points, further k-points of its own for the field's response): 23 s on 16 vCPUs (AMD EPYC).", "Together these used 2.7 vCPU-hours."]}}